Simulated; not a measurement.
{"formula": "ScNi4Cd", "space_group": "F-43m", "property": "orbital make-up of the electronic states", "method": {"name": "r²SCAN, with Löwdin's projections of the states", "program": "our DFT code", "known_error": "In our tests on 61 crystals, our DFT code and VASP agreed within 0.05 eV on a centre and 1 point on a share nine times in ten, but another choice of orbitals often changes a share by 10 to 60% of itself, and typically moves a centre by 0.1 eV, or by 0.3 for an early metal's d and 0.7 for a metal's p."}, "notes": ["Our DFT code projects the states on free atoms' orbitals, made orthogonal by Löwdin's method, and our own script averages over energy, so counts and shares are approximate.", "A shell's centre is the mean energy of the middle 80% of its filled states, over all its element's atoms, and its marks are the means around their 10% and 90% points. Its count includes its share of the bonds, so a formally empty shell has one too.", "In our tests against measurement (in arXiv:1505.05245 and arXiv:2007.11150), r²SCAN put the d states of Zn and Cd 1.6 to 3.2 eV too high.", "Energies are from the Fermi level, and states are counted down to −12 eV, or −17 for Sc 3d and Cd 4d. A shell may have gaps between its marks, so its centre is a mean and needn't be a level. Weight in a distant band can pull a mark far out, and the centre too.", "Densities of states are of both spins, and are converged to about 5%, except beside narrow peaks and in dips. Those at the Fermi level are averaged over about 0.1 eV, so beside a steep edge they take in its tail.", "The rest of the states lies in shells that aren't named, such as most elements' outer s, or in no orbital, as between the atoms. Most metals' empty p shells aren't projected on, so their neighbours' counts and shares take in part of that weight.", "The d shell of Sc is wide enough to take in part of the neighbours' states, so its weight in the filled states and at the Fermi level can be too high."], "structure": {"cell": {"a": 6.815}, "sites": [["Sc", "4a", 0, 0, 0], ["Ni", "16e", 0.6245, 0.6245, 0.6245], ["Cd", "4c", 0.25, 0.25, 0.25]], "relaxed_in": "r²SCAN", "starting_structure": "a calculated one from the Materials Project"}, "values": {"filled_shells": {"Sc 3d": {"electrons_per_atom": 2.1, "centre_eV": -2.29, "lower_mark_eV": -5.0, "upper_mark_eV": -0.5}, "Ni 3d": {"electrons_per_atom": 8.9, "centre_eV": -1.87, "lower_mark_eV": -3.4, "upper_mark_eV": -0.6}, "Cd 4d": {"electrons_per_atom": 9.9, "centre_eV": -9.13, "lower_mark_eV": -9.2, "upper_mark_eV": -9.0}}, "states_at_the_fermi_level_per_eV_per_atom": 0.62, "mean_states_per_eV_per_atom_in_ranges_from_the_fermi_level": {"−1.5 to 0 eV": 1.78, "−0.3 to 0 eV": 0.82, "0 to 0.3 eV": 0.55, "0 to 1.5 eV": 0.55}, "shares_at_the_fermi_level_percent": {"Ni 3d": 81, "Sc 3d": 6, "the rest": 13}, "states_at_the_fermi_level_per_eV_per_atom_of_its_element": {"Sc 3d": 0.22, "Ni 3d": 0.76, "Cd 4d": 0.006}}, "ground_state": {"method": "r²SCAN", "program": "our DFT code", "energy_above_hull_meV_per_atom": 0, "magnetic_order": "none"}, "notes_on_the_results": {"notes": ["Within 1.5 eV of the Fermi level the density of states, per eV and atom and averaged over about 0.1 eV, is highest (3.40) at −0.95 eV. It stays above half of that from −1.18 to −0.63 eV. Within 1.5 eV of the Fermi level it is lowest (0.21) at the upper end of that range."]}, "run_times": {"this_property": ["Our DFT code, r²SCAN single point with density of states (6 atoms, 9×9×9 k-mesh, 17×17×17 k-mesh for the density of states): 29 s on 4 vCPUs (AMD EPYC)."]}}